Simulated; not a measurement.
{"material": "amorphous In₆Ge₅Se₈₉", "nominal_atomic_percent": {"Ge": 5.0, "In": 6.0, "Se": 89.0}, "how_its_cells_were_made": "A learned potential (a NEP) cooled 6 melts of about 100 atoms (starting temperature 1200 K) at 0.7 K/ps, under 0.3 GPa, and another, PET-MAD, annealed them. VASP, in r²SCAN+rVV10 without spin, then relaxed each glass's atoms and volume at 0 K. The melts were cooled under a load, which was chosen to bring six trial glasses near their measured densities. So fast a quench leaves more disorder than a real glass has, and the composition may really crystallise or unmix.", "cell": "Number 1 of 6. One cell's values scatter about the glass's.", "atoms_in_the_cell": {"Ge": 5, "In": 6, "Se": 89}, "structure": {"method": "A learned potential's quench, last relaxed in r²SCAN+rVV10 by our DFT code.", "cubic_cell_side_angstrom": 14.495, "positions_angstrom": {"Ge": [[13.64, 7.73, 0.23], [14.32, 6.88, 7.31], [11.36, 1.9, 0.4], [11.78, 7.48, 4.88], [3.04, 4.59, 3.01]], "In": [[10.52, 9.42, 0.92], [5.2, 8.74, 5.82], [9.19, 9.27, 6.39], [11.63, 1.69, 10.7], [7.18, 10.97, 8.53], [8.69, 2.91, 13.18]], "Se": [[11.06, 11.52, 13.88], [10.73, 6.38, 3.04], [10.28, 3.98, 0.44], [9.68, 0.59, 9.37], [8.77, 14.22, 2.04], [9.06, 9.26, 8.92], [2.44, 6.36, 11.36], [1.19, 8.67, 13.95], [0.96, 2.1, 4.65], [7.49, 7.97, 4.97], [10.89, 6.4, 6.83], [5.8, 7.51, 10.48], [7.42, 6.23, 0.25], [12.48, 3.2, 6.71], [12.28, 7.68, 12.78], [11.31, 12.5, 7.18], [13.35, 3.02, 4.39], [7.87, 11.69, 5.97], [0.17, 9.02, 10.04], [2.34, 6.61, 13.75], [0.49, 4.62, 7.97], [5.46, 14.19, 3.94], [10.97, 0.52, 2.34], [14.15, 7.11, 4.96], [14.08, 4.69, 10.15], [1.99, 10.86, 6.44], [3.18, 0.65, 12.19], [2.26, 6.75, 2.33], [14.02, 4.19, 13.9], [6.46, 4.13, 5.92], [2.35, 3.95, 5.2], [1.55, 8.22, 8.26], [13.18, 0.9, 7.42], [13.22, 11.0, 13.17], [0.9, 13.21, 3.09], [6.62, 6.29, 2.34], [11.79, 4.16, 9.89], [7.97, 12.11, 13.87], [10.53, 12.92, 9.42], [4.59, 5.54, 11.13], [13.57, 13.45, 1.46], [4.44, 13.43, 0.45], [12.85, 9.0, 2.04], [7.04, 10.07, 0.23], [13.9, 12.89, 4.89], [14.33, 13.03, 13.82], [1.4, 12.4, 10.95], [9.92, 2.99, 4.05], [6.67, 1.66, 14.22], [9.12, 5.93, 10.67], [3.46, 6.74, 5.88], [2.19, 2.76, 12.51], [10.2, 7.37, 13.86], [11.23, 9.77, 4.88], [9.09, 5.24, 4.31], [0.43, 0.97, 8.88], [14.4, 11.25, 9.48], [12.3, 7.62, 8.32], [3.07, 11.57, 0.07], [4.51, 14.48, 8.84], [3.64, 11.72, 10.9], [4.22, 8.16, 2.1], [5.06, 1.04, 10.88], [8.69, 11.58, 11.73], [5.89, 12.7, 2.17], [4.08, 1.65, 7.28], [2.53, 13.04, 5.78], [9.6, 13.33, 5.88], [8.08, 3.84, 10.84], [6.4, 5.52, 7.83], [5.35, 4.26, 2.5], [3.57, 3.61, 14.2], [6.88, 12.53, 10.54], [4.05, 10.36, 12.81], [10.47, 0.8, 12.96], [13.81, 5.6, 1.3], [13.98, 0.67, 11.05], [8.33, 9.94, 2.2], [10.25, 2.25, 6.22], [4.92, 12.67, 5.67], [4.07, 5.81, 7.97], [7.42, 1.67, 1.93], [13.75, 2.13, 0.49], [14.2, 10.7, 5.59], [4.17, 9.86, 3.63], [6.39, 1.95, 6.69], [7.71, 7.45, 11.83], [2.41, 2.77, 1.63], [4.81, 10.13, 7.91]]}}, "density": {"method": "The volume that VASP's r²SCAN+rVV10 gave after the learned potential's quench.", "known_error": "It was about 4% under the measured density in 32 chalcogenide glasses and films.", "g_per_cm3": 4.41}, "thermal_conductivity": {"method": "Calculated by the harmonic theory of Allen and Feldman, in r²SCAN+rVV10 without spin, by our plane-wave PAW DFT code. That relaxed the cell's atoms again at its volume, to 0.003 eV/Å, and found its force constants by perturbation theory, at 300 eV and Γ. They were interpolated to 4×4×4 wavevectors. The long-ranged forces of the Born charges are left out in this cell, where the filled and empty levels at that k-point, which may be a defect's, lie within 0.5 eV, and the levels there are smeared by 0.05 eV. A mode's diffusivity sums its couplings to the others by the heat flux, and we gave that sum's delta function a Gaussian's standard deviation of 0.34 meV, which is four spacings of the lower half of the modes. The modes have Bose–Einstein statistics, and the structure is frozen at every temperature. Anharmonicity, the long free paths of sound waves, any electrons' heat and a film's interfaces are left out.", "known_error": "It usually reads low, and it failed its check on changes. For about 35 chalcogenide glasses and films at room temperature, it gave a median of about 0.75 of the measured value, and 0.6 to 1.15 for eight in ten. Most bulk selenides read about 0.7, as did Ge₂Sb₂Te₅, the best-measured film, while one laboratory's films and two Te-rich glasses mostly read high. It followed the changes among bulk Ge–Ga–Se glasses, but among like tellurides it did worse than assuming none. Other temperatures are unchecked, and many such glasses soften or crystallise below 600 K.", "cautions": ["Some of these results are doubtful; see the notes after them."], "at_300_k_w_per_m_k": 0.142, "along_x_y_and_z_at_300_k_w_per_m_k": [0.154, 0.122, 0.15], "by_temperature_w_per_m_k": {"100 K": 0.132, "150 K": 0.138, "200 K": 0.14, "250 K": 0.141, "300 K": 0.142, "400 K": 0.142, "500 K": 0.143, "600 K": 0.143}, "notes_on_the_results": {"cautions": ["In this cell, some interpolated modes away from Γ are imaginary, and are left out."]}}, "run_times": ["r²SCAN+rVV10 relaxation, perturbation theory and Allen–Feldman sums in our DFT code (100 atoms): 996 s on 16 vCPUs (AMD EPYC)."]}